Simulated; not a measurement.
{"formula": "NbRh6Pt2", "space_group": "C2/m", "property": "plasma frequency and Fermi velocity", "method": {"name": "r²SCAN", "program": "The DFT code and BoltzTraP2 26.3.1", "known_error": "In our tests on 28 metals, its plasma frequencies missed the measured ones by 13% in the median and were mostly too high, most of all in the magnets Fe and FeSn, at 1.7 and 2.6 times the measured."}, "notes": ["BoltzTraP2 interpolated the bands from 10226 irreducible k-points. The sums over the Fermi surface are at 300 K, without spin–orbit coupling. The plasma frequency is Drude's, unscreened. All electrons are taken to have one mean free path λ, which isn't calculated. Correlations that make electrons heavier are left out."], "values": {"plasma_frequency_eV": 4.29, "rms_fermi_velocity_1e5_m_per_s": 3.19, "resistivity_times_mean_free_path_1e-16_ohm_m2": 9.51, "lowest_plasma_frequency_eV": 4.09, "highest_plasma_frequency_eV": 4.4, "resistivity_times_mean_free_path_along_best_axis_1e-16_ohm_m2": 8.94, "resistivity_times_mean_free_path_along_worst_axis_1e-16_ohm_m2": 10.4}, "structure": {"cell": {"a": 8.62, "b": 3.87, "c": 8.178, "beta": 107.88}, "sites": [["Nb", "2a", 0, 0, 0], ["Rh", "4i", 0.0021, 0, 0.3321], ["Rh", "4i", 0.3355, 0, 0.1146], ["Rh", "4i", 0.3387, 0, 0.4489], ["Pt", "4i", 0.3326, 0, 0.7767]], "relaxed_in": "r²SCAN", "starting_structure": "a calculated one from the Alexandria database"}, "ground_state": {"method": "r²SCAN", "program": "dft", "energy_above_hull_meV_per_atom": 32, "magnetic_order": "none"}, "notes_on_the_results": {"notes": ["The plasma frequency is 4.40 eV along b, 4.36 at 13° from a and 4.09 at 13° from the normal to the ab plane, with a root mean square of 4.29. On their own k-mesh, these sums have 1.00 states per eV and atom at the Fermi level.", "The resistivity times λ is 8.94 × 10⁻¹⁶ Ω m² along b, 9.33 at 18° from a and 10.4 at 18° from the normal to the ab plane, with a harmonic mean of 9.51."]}, "run_times": {"this_property": ["r²SCAN single point with band energies, 22 runs (9 atoms, 320 k-points): from 12 s (bands at 164 k-points) to 27 s (bands at 1,022 k-points) on 16 vCPUs (AMD EPYC), summing to 7.4 min.", "BoltzTraP2, band interpolation and Boltzmann transport, 3 runs (9 atoms, 10 bands): from 5 s (164 irreducible k-points) to 11 s (1,214 irreducible k-points) on 4 vCPUs (AMD EPYC), summing to 21 s.", "BoltzTraP2, band interpolation and Boltzmann transport, 2 runs (9 atoms, 10 bands): 24 s (3,588 irreducible k-points) and 3.5 min (10,226 irreducible k-points) on 32 vCPUs (AMD EPYC).", "Together these used 4.1 vCPU-hours."]}}